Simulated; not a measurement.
{"formula": "Ba3Y2O6", "space_group": "I4/mmm", "property": "point defect", "of": {"defect": "Ba vacancy", "site": ["Ba", "4e", 0, 0, 0.1828]}, "method": {"name": "HSE06 supercell at one k-point, with the atoms held where r²SCAN left them after a search in PBEsol, and corrected for its size", "program": "VASP 6.6.1, with our DFT code for the band gap and the permittivities, and pydefect 0.10.1 for the correction", "known_error": "This sort of defect wasn't checked systematically, but donors' levels deeper than 0.1 eV were 0.3 eV from measured ones on average, and anion vacancies' 0.5 eV; it binds localised holes less deeply than our study in r²SCAN, by up to 2 eV in the widest gaps."}, "notes": ["At a charge of 0 or above, the vacancy's holes can bond the anions around it in many ways. So further starting structures brought those anions together, or moved one towards the empty site. The most promising new structures, if any, were also relaxed in r²SCAN, and count where it finds them clearly lower. A still lower one isn't ruled out.", "Only the nearest neighbours are listed, so longer bonds may be left out.", "The remaining notes are on the crystal's structure and ground state.", "The gap in r²SCAN is typically 20 to 30% too narrow, by our tests."], "caution": "Some of these results are doubtful; see the notes after them.", "values": {"host_band_gap_eV": 3.99, "stable_charges": null, "transition_levels": [{"charges": "+2/-2", "above_valence_band_eV": null, "below_conduction_band_eV": null}]}, "structure": {"cell": {"a": 4.374, "c": 21.475}, "sites": [["Ba", "2a", 0, 0, 0], ["Ba", "4e", 0, 0, 0.1828], ["Y", "4e", 0, 0, 0.3987], ["O", "4e", 0, 0, 0.3001], ["O", "8g", 0, 0.5, 0.0826]], "relaxed_in": "r²SCAN", "starting_structure": "a calculated one from the Materials Project"}, "ground_state": {"method": "r²SCAN", "program": "our DFT code", "energy_above_hull_meV_per_atom": 48, "magnetic_order": "none"}, "notes_on_the_results": {"notes": ["Charges from +2 to −2 were calculated, in a supercell of 55 atoms whose images lie 9.8 Å apart. There, at one mean-value k-point, away from Γ, VASP relaxed 23 defect structures with PBEsol, and then, with r²SCAN, the best at each charge that the defect held. A relaxation stops, often at its first step in the second functional, once it is predicted to gain under 4 meV more in the first or 8 meV in the second, and that gain is counted. One that runs out of steps may have up to 50 meV left. The size correction (after Kumagai and Oba) uses a static permittivity of 21 to 59 by axis. Of two sites it is on the one that is lowest at a charge of −2, by 0.59 eV in PBEsol. Its other charges were started only there, and on another site its levels may differ.", "VASP then ran HSE06 on four of the defect's structures and on the perfect cell, with the atoms held. Those are the states that were stable in r²SCAN or might become so, and the hybrid hasn't tested any other charge. The valence-band top is the perfect cell's highest level, moved by r²SCAN's step from its k-point to the true top, and the gap of 4.0 eV is HSE06's by our DFT code.", "As the Fermi level rises through the gap, the defect's charge seems to go from +2 to −2. (+2/−2) isn't settled: at a charge of +1, its electron might trap itself in so polar a crystal, and no distortion that would trap it was calculated. Whatever that state's energy, the charges +2 and 0 cross 0.43 eV above the valence-band top and 3.56 eV below the conduction-band bottom. The charge of +2 may not be stable at all, since the state at a charge of −1 may lie lower. The charge of −2 may not be stable at all, since the state at a charge of +1 may lie lower.", "Counting from the valence-band top, the study from r²SCAN's energies, in the same gap, has (+2/−1) unsettled at 0.12 eV; (−1/−2) at 0.72 eV. That study's energy at a charge of −1 isn't plain r²SCAN's, whose self-interaction tends to spread a carrier. The trapped hole's energy is taken from its orbital, as calculated in the same structure without that carrier. Not all of that study's levels are settled.", "At a charge of −2, its 5 nearest O (at first 2.52 to 3.07 Å away) move about 0.1 Å outwards. At a charge of +2, one O atom nearby moves 2.9 Å, and then has 1 O at 1.50 Å, while one other O atom moves 1.9 Å towards the site, and 3 atoms have between them formed 2 O–O bonds of 1.50 Å.", "At a charge of +2, HSE06 leaves a force of 1.1 eV/Å, net of any in the perfect cell, on an atom, so that state might gain up to some tenths of an eV by relaxing. With self-interaction taken out, the study in r²SCAN traps a hole 0.72 eV from the valence-band top, at a charge of −1. Methods can differ by half an eV or more on such a carrier, even on one structure.", "These further numbers aren't settled. A state at a charge of −1 isn't counted, since a carrier is bound less than in r²SCAN with its self-interaction taken out. If it is counted, then by HSE06's own states, at +2, 0, −1 and −2, the metastable (−1/−2) lies 0.37 eV above the valence-band top, and (+2/−2) lies 0.37 eV above the valence-band top.", "HSE06 often makes so wide a gap too narrow, by a few tenths of an eV or, in the widest, by over 2 eV, so levels may lie further from one edge or both than is given, and one just inside the true gap may be missed.", "The remaining notes are on the crystal's structure and ground state.", "Learned potentials relaxed some other structures of this formula and put them higher, and DFT didn't calculate them, so one may still be lower."]}, "run_times": {"this_property": ["Our DFT code, r²SCAN single point (11 atoms, 64 k-points): 3 s on 4 vCPUs (AMD EPYC 9R45).", "Our DFT code, HSE06 single point (11 atoms, 64 k-points): 11 min on 16 vCPUs (AMD EPYC).", "Our DFT code, r²SCAN single point with band energies (11 atoms, 147 k-points, bands at 4 k-points): 9 s on 4 vCPUs (AMD EPYC).", "Our DFT code, r²SCAN DFPT Γ-point phonons, permittivity and Born charges with their ground state (11 atoms, 72 k-points, further k-points of its own for the field's response): 20 s on 16 vCPUs (AMD EPYC).", "pydefect, finite-size charge corrections, 32 runs: 2 to 5 s each on 4 vCPUs (AMD EPYC), summing to 99 s.", "Its runs, timed or not, include those on the perfect crystal, and the semilocal search for the defect's structures."]}}